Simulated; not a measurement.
{"formula": "MnTeS", "space_group": "P3m1", "property": "Bader charges", "method": {"name": "r²SCAN+rVV10, with Bader's analysis of the density", "program": "our DFT code", "known_error": "In our tests on over 100 crystals, our DFT code's and VASP's mean charges of an element differed by 0.01 e in the median, and by about 0.3 e at most, in perchlorates, where our DFT code's match a calculation with all the electrons."}, "notes": ["A Bader charge is not an oxidation state: in a salt it's usually smaller, and in an alloy it also counts how the atoms share the space.", "Our own script averages the atoms' charges, and gives any maximum of the density on a bond between two like atoms of a non-metal or metalloid to those atoms.", "Electrons between the atoms, as in an electride, count as an atom's unless the density has a maximum there.", "The values leave out spin–orbit coupling.", "The remaining notes are on the crystal's structure and ground state.", "Without a U, r²SCAN+rVV10 can turn an insulating sulfide or selenide with moments into a metal, as r²SCAN did GaV₄S₈ in our tests, though most such metals had no gap in HSE06 either.", "r²SCAN+rVV10 can give a metal moments that are too large, or that the real one lacks, and can choose the wrong order.", "r²SCAN's large moments on Mn made several metals' volumes over 5% too large in our tests."], "structure": {"cell": {"a": 3.62, "c": 5.772}, "sites": [["Mn", "1a", 0, 0, 0], ["Te", "1b", "1/3", "2/3", 0.2944], ["S", "1c", "2/3", "1/3", 0.8017]], "relaxed_in": "r²SCAN+rVV10", "starting_structure": "a calculated one from the Alexandria database"}, "values": {"mean_charges_e": {"Mn": 1.09, "Te": -0.23, "S": -0.85}, "mean_basin_volumes_Å3": {"Mn": 10.7, "Te": 30.4, "S": 24.5}}, "ground_state": {"method": "r²SCAN+rVV10", "program": "our DFT code", "energy_above_hull_meV_per_atom": 153, "magnetic_order": "ferromagnetic"}, "notes_on_the_results": {"notes": ["The remaining notes are on the crystal's structure and ground state.", "Another structure of this formula, one built by analogy with a form of ReTeS, in space group F-43m, lies 38 meV per atom below the crystal."]}, "run_times": {"this_property": ["Our DFT code, r²SCAN+rVV10 single point with Bader charges (3 atoms, 3,600 k-points, spin-polarised): 37 s on 16 vCPUs (Intel Xeon)."]}}